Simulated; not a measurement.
{"formula": "CaFeOSe", "space_group": "Cmc2_1", "property": "lattice thermal conductivity", "of": {"temperature_K": 300}, "method": {"name": "the phonons' Boltzmann equation with three-phonon, four-phonon and isotope scattering but none by spins, and wave-like tunnelling between branches, on forces from r²SCAN", "program": "The DFT code, phono3py 4.13 and FourPhonon 1.3, with our own scripts for the force constants", "known_error": "In our test of r²SCAN near 300 K on 44 crystals that are bonded in three dimensions, it lay typically 13% above single crystals' measured values and 50% above polycrystals', and one in ten was off by a factor of 2. None of those was a metal or a magnet, or held hydrogen."}, "notes": ["The crystal is taken as perfectly ordered, and any mixing of its elements on one kind of site, as in a solid solution, would usually lower the conductivity, and greatly if their masses differ widely.", "The conductivity is a mean over directions, for the perfect lattice as it is at 0 K, whether or not that survives to this temperature.", "The force constants were fitted to the forces in 178 randomly displaced supercells, with Born charges found by perturbation theory with PBEsol+U, on the crystal as relaxed in that, with a U of 3.5 eV on Fe.", "The forces are those of the antiferromagnetic state that was calculated, at 0 K. Heat that the spins carry is left out, and so is their scattering of phonons. That scattering would lower the lattice's part, above all where the spins are disordered. In our test at 300 K, MnF₂, MnO and MnTe, and NiO and Fe₂O₃ with a U, came out at 0.7 to 1.4 times their measured conductivities, but Cr₂O₃ at 3.4 times.", "The strongest bonds set the cubic forces' share, which says little of a loosely held atom.", "The carriers' medians are weighted by the heat that each mode carries, and that of the free path needn't be the product of the other two. These medians follow whichever modes still carry the heat, so more scattering can raise them.", "Branches are counted from the lowest at each wavevector.", "The phonons' mesh has 1,350 wavevectors, and a listed mode's share of the heat is that of all its equivalent wavevectors together. The modes nearest Γ also stand for the longer waves that the mesh misses, so their shares, and those of the lowest frequencies, depend on the mesh.", "Tunnelling between branches is in the conductivity, and is left out of the shares of the heat and of the medians.", "The grains' walls are taken to scatter every phonon. The values by axis within one grain have the bulk crystal's tunnelling.", "The heat capacity and the diffusivity too are the vibrations' alone.", "Wavevectors q are in the reciprocal axes of the conventional cell.", "The remaining notes are on the crystal's structure and ground state.", "r²SCAN can choose the wrong magnetic order, or give one to a crystal that really has none.", "r²SCAN puts the magnetic metals Cr, Fe and Co too low in energy beside many of their compounds, so this crystal's energy above the hull may be too high."], "caution": "The crystal's structure or ground state is in some doubt; see the notes after the results.", "structure": {"cell": {"a": 3.907, "b": 13.053, "c": 5.897}, "sites": [["Ca", "4a", 0, 0.168, 0], ["Fe", "4a", 0, 0.4571, 0.1395], ["O", "4a", 0, 0.4253, 0.4539], ["Se", "4a", 0, 0.1532, 0.4969]], "relaxed_in": "r²SCAN", "starting_structure": "a calculated one from the Open Quantum Materials Database"}, "values": {"conductivity_W_per_m_K": 4.6, "conductivity_by_axis_W_per_m_K": {"a": 4.9, "b": 4.0, "c": 5.0}, "isotopically_pure_conductivity_W_per_m_K": 4.7, "conductivity_in_100_nm_grains_W_per_m_K": 3.1, "conductivity_by_axis_within_one_100_nm_grain_W_per_m_K": {"a": 3.3, "b": 2.6, "c": 3.5}, "frequency_below_which_heat_is_carried_in_100_nm_grains_cm-1": {"50%": 64, "90%": 160}, "percent_of_heat_by_the_lowest_three_branches_in_100_nm_grains": 65, "lattice_thermal_diffusivity_mm2_per_s": 2.4, "isochoric_heat_capacity_MJ_per_m3_K": 1.95, "heat_carriers": {"median_free_path_nm": 30, "median_speed_km_per_s": 2.3, "median_lifetime_ps": 12, "percent_of_heat_capacity_that_carries_half_the_heat": 1.3}, "frequency_below_which_heat_is_carried_cm-1": {"50%": 50, "90%": 139}, "percent_of_heat_by_frequency_cm-1": {"0 to 20": 13, "20 to 40": 22, "40 to 60": 25, "60 to 80": 16, "80 to 100": 7, "100 to 120": 5, "120 to 140": 2, "140 to 160": 3, "160 to 180": 1, "180 to 200": 1, "over 200": 5}, "percent_of_heat_by_branch": {"1": 37, "2": 21, "3": 17, "4": 6, "5": 5, "6": 3, "7 to 24": 12}, "modes_that_carry_the_most_heat": [{"branch": 1, "at": "q = (1/15, 1/5, 1/9)", "equivalent_wavevectors": 8, "frequency_cm-1": 23, "speed_km_per_s": 2.3, "lifetime_ps": 90, "percent_of_heat": 2.5}, {"branch": 1, "at": "q = (0, 1/5, 0)", "equivalent_wavevectors": 2, "frequency_cm-1": 13, "speed_km_per_s": 2.5, "lifetime_ps": 240, "percent_of_heat": 2.2}, {"branch": 1, "at": "q = (0, 0, 1/9)", "equivalent_wavevectors": 2, "frequency_cm-1": 14, "speed_km_per_s": 2.2, "lifetime_ps": 220, "percent_of_heat": 2.2}, {"branch": 1, "at": "q = (1/15, 1/5, 0)", "equivalent_wavevectors": 4, "frequency_cm-1": 17, "speed_km_per_s": 2.3, "lifetime_ps": 140, "percent_of_heat": 2.1}, {"branch": 2, "at": "q = (0, 0, 1/9)", "equivalent_wavevectors": 2, "frequency_cm-1": 16, "speed_km_per_s": 2.5, "lifetime_ps": 160, "percent_of_heat": 1.9}, {"branch": 2, "at": "q = (1/15, 1/5, 0)", "equivalent_wavevectors": 4, "frequency_cm-1": 19, "speed_km_per_s": 2.5, "lifetime_ps": 110, "percent_of_heat": 1.9}, {"branch": 1, "at": "q = (1/15, 0, 0)", "equivalent_wavevectors": 2, "frequency_cm-1": 14, "speed_km_per_s": 2.5, "lifetime_ps": 170, "percent_of_heat": 1.8}, {"branch": 3, "at": "q = (1/15, 0, 0)", "equivalent_wavevectors": 2, "frequency_cm-1": 29, "speed_km_per_s": 5.0, "lifetime_ps": 41, "percent_of_heat": 1.7}], "heat_capacity_weighted_anharmonic_linewidth_percent_of_frequency": 1.7, "cubic_forces_at_classical_thermal_displacements_percent_of_harmonic": 22, "four_phonon_percent_of_heat_carrying_phonons_scattering": 9, "tunnelling_percent_of_conductivity": 3}, "ground_state": {"method": "r²SCAN", "program": "dft", "energy_above_hull_meV_per_atom": 45, "magnetic_order": "antiferromagnetic"}, "notes_on_the_results": {"notes": ["The conductivity would be 11% higher without four-phonon scattering, and 1% lower in the relaxation-time approximation.", "Our own correction for the longest sound waves, which phono3py's mesh samples poorly, gives 10% of the conductivity.", "Tunnelling isn't calculated again for the mean values without four-phonon scattering, with one isotope of each element and in grains, but is held at 0.13 W/(m K).", "By the fitted force constants, the lowest optical mode at Γ is 59 cm⁻¹, moving the atoms mostly along b, with 49% of its kinetic energy on Se, 34% on Fe and 12% on Ca; and the lowest mode of the waves that double the cell, at q = (0, 0, 1/2), is 52 cm⁻¹, moving the atoms mostly along b, with 48% of its kinetic energy on Se, 32% on Fe and 15% on Ca.", "A separate calculation of its harmonic spectrum, by frozen waves, found no imaginary mode at its own wavevectors.", "The remaining notes are on the crystal's structure and ground state.", "Without a U, the gap in r²SCAN of a compound with moments on an open d shell can be several times too narrow."]}, "run_times": {"this_property": ["Drawing of randomly displaced supercells: 1 s on 4 vCPUs (AMD EPYC).", "r²SCAN single point, 158 runs (spin-polarised): from 14 s (24 atoms, 18 k-points) to 68 s (40 atoms, 12 k-points) on 16 vCPUs (AMD EPYC), summing to 78 min.", "r²SCAN single point, 24 runs (24 atoms, 12 k-points, spin-polarised): 27 to 48 s each on 4 vCPUs (AMD EPYC), summing to 15 min.", "PBEsol+U single point, 5 runs (8 atoms, spin-polarised): from 10 s (48 k-points, light settings) to 42 s (320 k-points) on 4 vCPUs (AMD EPYC), summing to 89 s.", "PBEsol+U search for the lowest filling of the orbitals, 2 runs (8 atoms, 36 k-points, spin-polarised, light settings): 10 to 29 s each on 4 vCPUs (AMD EPYC).", "PBEsol+U relaxation (8 atoms, 72 k-points, spin-polarised, 5 steps): 25 s on 4 vCPUs (AMD EPYC).", "PBEsol+U single point with band energies (8 atoms, 320 k-points, bands at 112 k-points, spin-polarised): 23 s on 16 vCPUs (AMD EPYC).", "PBEsol+U single point with band energies (8 atoms, 320 k-points, bands at 5 k-points, spin-polarised): 35 s on 4 vCPUs (AMD EPYC).", "PBEsol+U DFPT permittivity and Born charges with their ground state (8 atoms, 120 k-points, 480-point k-mesh for the field's response in a reduced basis, 672-point k-mesh for the sum of the electric susceptibility, spin-polarised): 3.9 min on 16 vCPUs (AMD EPYC).", "phono3py and FourPhonon, phonon Boltzmann transport with three-phonon scattering and randomly sampled four-phonon processes, after a fit of force constants to given forces (8 atoms, 1,350 three-phonon q-points): 4.5 min on 16 vCPUs (Intel Xeon).", "Together these used 24 vCPU-hours."]}}